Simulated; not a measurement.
{"formula": "Fr2AgAuCl6", "space_group": "I4/mmm", "property": "electric field gradients and quadrupole couplings", "method": {"name": "r²SCAN+rVV10", "program": "dft", "known_error": "These runs use's own PAW data, which differ from the ground state's."}, "notes": ["The gradients are for atoms at rest. Vzz is the tensor's principal value of largest size. A coupling is the size of eQVzz/h, for the isotope's tabulated quadrupole moment Q (Stone, IAEA, INDC(NDS)-0833, 2021). A site's number counts its element's sites in the structure's order.", "Spin–orbit coupling is left out, which can move the gradients at and beside Au. In our tests it moved some heavy elements' by next to nothing, and Bi's in Bi₂Se₃ by over half.", "We haven't compared a gradient at Fr with measurement, so the known error doesn't cover it.", "The remaining notes are on the crystal's structure and ground state.", "Rough estimates, from structures that learned potentials relaxed, put some other structures of this formula higher, and DFT didn't calculate them.", "Nearly all the compounds of Fr from which the hull is built are copies of like elements' compounds, so a missing competing phase is likelier than usual.", "r²SCAN+rVV10 puts Cu's and Ag's filled d levels too high, so such a compound's gap is typically 1 to 2 eV too narrow, and can close."], "values": {"sites": {"Fr": {"Vzz_1e21_V_per_m2": 4.47, "asymmetry": 0.0}, "Ag": {"Vzz_1e21_V_per_m2": -13.6, "asymmetry": 0.0}, "Au": {"Vzz_1e21_V_per_m2": -3.96, "asymmetry": 0.0, "Vzz_axis": "along c", "isotope": "197Au", "quadrupole_coupling_size_MHz": 52.3, "highest_NQR_line_MHz": 26.2}, "Cl1": {"Vzz_1e21_V_per_m2": 13.1, "asymmetry": 0.0, "isotope": "35Cl", "quadrupole_coupling_size_MHz": 25.8, "highest_NQR_line_MHz": 12.9}, "Cl2": {"Vzz_1e21_V_per_m2": 27.1, "asymmetry": 0.05, "isotope": "35Cl", "quadrupole_coupling_size_MHz": 53.6, "highest_NQR_line_MHz": 26.8}}}, "structure": {"cell": {"a": 7.253, "c": 11.071}, "sites": [["Fr", "4d", 0, 0.5, 0.25], ["Ag", "2a", 0, 0, 0], ["Au", "2b", 0, 0, 0.5], ["Cl", "4e", 0, 0, 0.2165], ["Cl", "8h", 0.2716, 0.2716, 0]], "relaxed_in": "r²SCAN+rVV10", "starting_structure": "a guess, made by putting other elements into another crystal's structure, with its cell estimated from like compounds, by learned potentials and a fit to DFT's volumes"}, "ground_state": {"method": "r²SCAN+rVV10", "program": "dft", "energy_above_hull_meV_per_atom": 0, "magnetic_order": "none"}, "notes_on_the_results": {"notes": ["By Löwdin's projections in the DFT code, Au's d orbitals hold 9.32 electrons, and dxy + dx²−y² − (dxz + dyz)/2 − dz² is −0.52, with z along the axis of Vzz. These counts move charge from anions to cations, so they compare only between sites with like neighbours, and to about 0.03 electron. A positive imbalance makes Vzz more positive, but uneven p orbitals, which aren't counted, often outweigh it.", "The gradient at Au is less sure than the known error says. Those of linear gold(I) were 11 to 38% too small, and those of square-planar gold(III) up to 1.9 mm/s off, most of all where the measured one is near zero."]}, "run_times": {"this_property": ["r²SCAN+rVV10 single point with electric field gradients (10 atoms, 5×5×5 k-mesh): 19 s on 4 vCPUs (Intel Xeon).", "r²SCAN+rVV10 single point (10 atoms, 5×5×5 k-mesh): 16 s on 4 vCPUs (AMD EPYC).", "Together these used 2.3 vCPU-minutes."]}}